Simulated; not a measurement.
{"step": "Co(acac)* → Co(CH3C(O)CC(CH3)O)* + H*", "abbreviations": {"acac": "acetylacetonate, C5H7O2"}, "face": "CoSi₂(110)", "about": "Part of a network of reactions for the thermal atomic layer deposition of CoSi2 on itself. The slab was cut from the crystal at rev-vdW-DF2's lattice (a = 5.349 Å), and is 7.6 Å thick, with its lowest 60% of atoms held and Co and Si outermost. In rev-vdW-DF2 its surface energy is 16% above that of the lowest face that was tried, (111), at chemical potentials midway between those of the film's equilibria with its two neighbouring solids. In rev-vdW-DF2's tests of this slab with Cl, CO and an adatom, a finer k-mesh than the energies' moved an energy of adsorption by up to 0.03 eV (1.8%), a wider cell (where the site was the same) by 0.02 eV (1.3%), and more held layers by 0.03 eV (1.8%), where the percentages are of those energies' mean size.", "method": "Plane-wave PAW DFT in our DFT code. rev-vdW-DF2 made the structures and vibrations, from starts that learned potentials proposed, and r²SCAN+rVV10, optB88-vdW and RPBE are single points on those structures. optB88-vdW is close kin to rev-vdW-DF2, so their agreement shows little, and RPBE has no dispersion, so it binds large fragments too weakly. A star marks what is adsorbed. Each fragment is alone in its cell on a clean face, where a film that grows is crowded and rough. Energies are electronic, with no zero-point energy unless they say so. The slab is Co30Si60, with its lowest 54 atoms held, in a cell of 1.21 nm² by 25 Å, with a dipole correction. Its k-mesh is 2×2 shifted for structures and 3×3 shifted for energies, which are extrapolated from a Gaussian smearing of 0.2 eV. Each energy had a search for lower electronic states. rev-vdW-DF2's also tested for a magnet, and the other methods have spin only where it found one. Wavenumbers are with the slab held still, so by the reduced mass the stretch of a bond to one of its atoms is too low, by up to about half where that atom is much the lighter. Reactants and products are each at their lowest found, and apart, from runs that aren't among those timed here. Atoms count as bonded within 1.22 times the sum of their covalent radii plus 0.1 Å, and hollows of different stacking aren't told apart.", "search": "The learned potential PET-MAD began 18 scans and 40 guesses with the bonds half made, and refined the lowest, which it also tried at 24 other places. Another learned potential climbed from 32 copies of the lowest tops. DFT tried 2 of the lowest paths, and a lower one may exist. Moves between sites and conformers are taken to be faster than the step. One calculator jumped between all these structures, which is the likely cause of any warning on its trajectory's energy.", "known_errors": ["Against 15 barriers of small molecules on Ru, Rh, Ir and NiAl, derived from measurements (three are those of functionals that match molecular beams, one of them RPBE), the mean absolute error was 0.41 eV (46% of the mean size) in rev-vdW-DF2, 0.50 (55%) in r²SCAN+rVV10, 0.35 (39%) in optB88-vdW and 0.16 (18%) in RPBE. On average rev-vdW-DF2 put the 7 from the gas 0.56 eV (77%) too low, the 5 splittings on the surface 0.29 eV (31%) too low and the 3 recombinations 0.28 eV (22%) too high. In rev-vdW-DF2, 29 differences between them of over 0.2 eV (0.87 on average) were 58% off, and 86% had the right sign. So rev-vdW-DF2 missed our pass mark (0.2 eV and 25%, with differences under 50% off and 85% right in sign). RPBE met it. Trends between faces are barely tested. No measured case had a halogen, a precursor or a large ligand, or was on Mo or a silicide.", "In all 26 whole reactions that were checked against tabulated enthalpies (of metal halides, carbonyls and RuO₄), all four methods put the way from the gaseous precursor to the film too far uphill, by a mean 1.6 to 1.9 eV a molecule (47% to 57% of the mean size). Their spread doesn't show this error, and how it's shared among the steps is unknown.", "A random 162 steps were searched again on PET-MAD alone, about three times as hard and from another seed. In rev-vdW-DF2 its top was over 0.1 eV lower (about 14% of a typical barrier) in 24, and that much higher in 11. Only 10 of the lower ones were converged saddles that lead to the products, and those were at most 0.5 eV lower.", "As a test of the program alone, VASP made r²SCAN+rVV10 single points on the same structures for 1099 steps of smaller fragments without spin. Its barriers differed from our DFT code's by a mean 0.004 eV (0.6% of their mean size), and by at most 0.03."], "outcome": "The top is a saddle that was converged on DFT's forces, with a negative curvature along its mode. DFT relaxations from its two sides gave the structures before and after it. Those could stop at 0.05 eV/Å, so either may be a shelf and no true minimum. It's the highest point of a path of several stages, not all of which DFT followed. The reactants are still whole on both sides of this saddle, so it only changes how they're bound. A further search went on from there towards the products, and its top lies 0.03 eV lower in rev-vdW-DF2.", "top_above_the_reactants_eV": {"rev-vdW-DF2": 0.65, "r²SCAN+rVV10": 0.73, "optB88-vdW": 0.7, "RPBE": 0.53, "range": "0.20 eV, 31% of their mean size (0.08 eV without RPBE)"}, "reaction_energy_eV": {"rev-vdW-DF2": -0.03, "r²SCAN+rVV10": -0.09, "optB88-vdW": 0.02, "RPBE": -0.14, "range": "0.16 eV, of values near zero (0.11 eV without RPBE)", "signs": "too near zero to tell"}, "rates": {"about": "By transition-state theory, at kT/h over the highest in free energy of the top and the two sides, with no tunnelling, diffusion or count of equivalent paths. Where two fragments meet, a constant is per site, and is to be multiplied by both coverages. The adsorbate's atoms vibrate harmonically on a rigid slab, with imaginary modes and those under 50 cm⁻¹ raised to that, which understates the entropy of what is loosely bound.", "°C": [200, 300, 400], "forward": {"rev-vdW-DF2_zero_point_change_to_the_top_eV": -0.06, "rev-vdW-DF2_prefactor_over_the_top_at_300_°C_per_s": "9.8e+12", "log10_rate_constant_per_s": {"rev-vdW-DF2": [6.7, 7.8, 8.6], "r²SCAN+rVV10": [5.8, 7.1, 8.0], "optB88-vdW": [6.1, 7.4, 8.2], "RPBE": [8.0, 8.9, 9.6], "range": [2.2, 1.8, 1.6], "range_without_RPBE": [0.9, 0.7, 0.6]}}, "backward": {"rev-vdW-DF2_zero_point_change_to_the_top_eV": 0.05, "rev-vdW-DF2_prefactor_over_the_top_at_300_°C_per_s": "4.0e+12", "log10_rate_constant_per_s": {"rev-vdW-DF2": [4.7, 6.1, 7.1], "r²SCAN+rVV10": [3.2, 4.9, 6.1], "optB88-vdW": [4.7, 6.1, 7.1], "RPBE": [4.9, 6.2, 7.2], "range": [1.7, 1.3, 1.1], "range_without_RPBE": [1.5, 1.2, 1.0]}}}, "in_rev-vdW-DF2": {"apart": {"Co(acac)*": "Co to 4 Co and 6 Si; O to 1 Co; C to 1 Si; O to 1 Si", "Co(CH3C(O)CC(CH3)O)*": "Co to 4 Co and 6 Si; O to 1 Si (×2); C to 1 Co", "H*": "H to 1 Co and 1 Si"}, "along_the_path": {"before": {"eV_against_the_top_on_the_structures_mesh": -0.44, "parting_C8–H9_Å": 1.1, "bonded": "Co to 4 Co and 6 Si; O to 1 Si (×2); C to 1 Co"}, "top": {"eV_against_the_top_on_the_structures_mesh": 0.0, "parting_C8–H9_Å": 1.11, "bonded": "Co to 4 Co and 6 Si; O to 1 Si (×2); C to 1 Co"}, "after": {"eV_against_the_top_on_the_structures_mesh": -0.52, "parting_C8–H9_Å": 1.12, "bonded": "Co to 4 Co and 6 Si; O to 1 Si (×2)"}}, "at_the_top": {"bonds_to_the_slab_Å": {"Co1–Si(s)": [2.38, 2.39, 2.41, 2.44, 2.6, 2.64], "Co1–Co(s)": [2.6, 2.65, 2.65, 2.65], "O7–Si(s)": [1.88], "C8–Co(s)": [2.07], "O15–Si(s)": [1.74]}, "own_bonds_Å": {"C2–C6": 1.49, "C6–O7": 1.28, "Co1–C8": 2.35, "C6–C8": 1.46, "Co1–C10": 2.02, "C8–C10": 1.51, "C10–C11": 1.51, "C10–O15": 1.41}, "bader_charge_e": -1.35, "bader_charges_e": {"Co1": 0.01, "C2": 0.01, "C6": 0.75, "O7": -1.26, "C8": -0.24, "C10": 0.37, "C11": 0.04, "O15": -1.29}, "work_function_eV": {"clean": 5.09, "with_it": 4.04}, "d_band_centre_of_the_bonded_atoms_when_clean_eV": -1.32, "largest_move_of_a_slab_atom_Å": 0.41, "wavenumbers_cm-1": "279i 70 113 121 129 141 177 204 216 218 240 263 278 331 393 423 466 533 582 618 726 795 886 925 959 999 1013 1088 1130 1182 1282 1335 1348 1380 1410 1419 1430 1444 2827 2907 2917 2988 3000 3021 3054", "structure_Å": "Co1 0.00 0.00 0.07; C2 1.17 2.15 3.90; H3 0.42 2.85 4.29; H4 1.23 1.25 4.52; H5 2.15 2.65 3.94; C6 0.90 1.82 2.48; O7 0.24 2.67 1.78; C8 1.43 0.62 1.83; H9 2.44 0.39 2.22; C10 0.63 -0.66 1.87; C11 -0.33 -0.92 3.01; H12 -0.91 -1.83 2.82; H13 -1.02 -0.07 3.13; H14 0.24 -1.06 3.94; O15 1.50 -1.74 1.65; Co(s) 0.71 -1.75 -1.80; Co(s) -0.56 1.80 -1.79; Si(s) 1.33 0.47 -1.92; Si(s) -1.26 -0.43 -1.94; Co(s) -2.50 -0.86 -0.04; Co(s) 2.43 0.91 0.04; Si(s) -0.70 -2.27 -0.09; Si(s) -1.97 1.35 0.00; Si(s) 2.17 -1.51 0.06; Si(s) 0.74 2.49 -0.03"}}, "doubts": ["Some of these results are doubtful; see the notes after them."], "notes_on_the_results": {"doubts": ["The top moves distant atoms of the slab by up to 0.41 Å, so its energy may include a change of the face itself."]}, "run_times": ["a search for a fragment's poses with the learned potential PET-MAD (105 atoms): 1,474 s on 16 vCPUs (Intel Xeon).", "a search for a step's saddles with the learned potential PET-MAD, 2 runs (105 atoms): 2,807 to 2,819 s each on 16 vCPUs (AMD EPYC, Intel Xeon).", "rev-vdW-DF2 search for a saddle and its ends in our DFT code, with the learned potential PET-MAD choosing the steps, 2 runs (105 atoms): 961 to 1,329 s each on 16 vCPUs (AMD EPYC, Intel Xeon).", "rev-vdW-DF2 relaxation of a slab in our DFT code (90 atoms): 25 s on 16 vCPUs (AMD EPYC).", "rev-vdW-DF2 single point on a slab in our DFT code, with a search for lower electronic states, 3 runs (90 to 105 atoms): 59 to 541 s each on 16 vCPUs (AMD EPYC, Intel Xeon).", "r²SCAN+rVV10 single point on a slab in our DFT code, with a search for lower electronic states, 2 runs (90 to 105 atoms): 132 to 174 s each on 16 vCPUs (AMD EPYC).", "optB88-vdW single point on a slab in our DFT code, with a search for lower electronic states, 2 runs (90 to 105 atoms): 77 to 154 s each on 16 vCPUs (Intel Xeon).", "RPBE single point on a slab in our DFT code, with a search for lower electronic states, 2 runs (90 to 105 atoms): 38 to 60 s each on 16 vCPUs (AMD EPYC).", "searches for saddles and their ends with a learned potential, and not DFT (105 atoms): 46 s on one shared H100.", "rev-vdW-DF2 force constants of an adsorbate by finite differences in our DFT code, 3 runs (105 atoms): 674 to 1,180 s each on 16 vCPUs (AMD EPYC, Intel Xeon)."]}